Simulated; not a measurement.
{"formula": "Zr6PtAl2", "space_group": "P-62m", "property": "plasma frequency and Fermi velocity", "method": {"name": "r²SCAN", "program": "The DFT code and BoltzTraP2 26.3.1", "known_error": "In our tests on 28 metals, its plasma frequencies missed the measured ones by 13% in the median and were mostly too high, most of all in the magnets Fe and FeSn, at 1.7 and 2.6 times the measured."}, "notes": ["BoltzTraP2 interpolated the bands from 100 irreducible k-points. The sums over the Fermi surface are at 300 K, without spin–orbit coupling. The plasma frequency is Drude's, unscreened. All electrons are taken to have one mean free path λ, which isn't calculated. Correlations that make electrons heavier are left out."], "structure": {"cell": {"a": 8.007, "c": 3.403}, "sites": [["Zr", "3f", 0.4019, 0, 0], ["Zr", "3g", 0.7354, 0, 0.5], ["Pt", "1a", 0, 0, 0], ["Al", "2d", "1/3", "2/3", 0.5]], "relaxed_in": "r²SCAN", "starting_structure": "a calculated one from the Open Quantum Materials Database"}, "values": {"plasma_frequency_eV": 3.75, "rms_fermi_velocity_1e5_m_per_s": 3.42, "resistivity_times_mean_free_path_1e-16_ohm_m2": 13.2, "lowest_plasma_frequency_eV": 2.28, "highest_plasma_frequency_eV": 5.63, "resistivity_times_mean_free_path_along_best_axis_1e-16_ohm_m2": 6.6, "resistivity_times_mean_free_path_along_worst_axis_1e-16_ohm_m2": 26.1}, "ground_state": {"method": "r²SCAN", "program": "dft", "energy_above_hull_meV_per_atom": 8, "magnetic_order": "none"}, "notes_on_the_results": {"notes": ["The plasma frequency is 2.28 eV in the ab plane and 5.63 along c, with a root mean square of 3.75. On their own k-mesh, these sums have 0.96 states per eV and atom at the Fermi level.", "The resistivity times λ is 26.1 × 10⁻¹⁶ Ω m² in the ab plane and 6.60 along c, with a harmonic mean of 13.2."]}, "run_times": {"this_property": ["r²SCAN single point with band energies, 2 runs (9 atoms, 300 k-points): 21 s (bands at 56 k-points) and 28 s (bands at 100 k-points) on 4 vCPUs (AMD EPYC).", "r²SCAN single point with band energies (9 atoms, 300 k-points, bands at 320 k-points): 13 s on 16 vCPUs (AMD EPYC).", "BoltzTraP2, band interpolation and Boltzmann transport, 2 runs (9 atoms, 9 bands): 3 s (56 irreducible k-points) and 3 s (100 irreducible k-points) on 4 vCPUs (AMD EPYC).", "Together these used 7.1 vCPU-minutes."]}}